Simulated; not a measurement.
{"formula": "TeSe", "space_group": "P1", "property": "surface energy and band edges", "of": {"face": "(0 1 1)", "terminations": ["Te, with Se at 0.37 Å beneath it as cut", "Se, with Te at 1.20 Å beneath it as cut"]}, "method": {"name": "r²SCAN+rVV10 on a slab, with HSE06 for the band edges that are marked so", "program": "dft", "known_error": "We haven't tested such a face's values against measurement."}, "notes": ["Layers, chains or molecules can stay where the learned potential left them, with forces under the limit, so the outer atoms' moves are unsure.", "The cut breaks 2.0 Te–Te (2.83 Å) bonds per nm², for the two new faces together.", "The slab's two sides differ, so its energy and stress are their means, and any pair of numbers is in the order of the terminations.", "The slab is bare and stoichiometric. A learned potential (PET-OMat) chose its cut and starting positions, from which r²SCAN+rVV10 relaxed it, with its middle held. A reconstruction may have been missed.", "The remaining notes are on the crystal's structure and ground state.", "Without spin–orbit coupling, a narrow gap in r²SCAN+rVV10 of a compound of Sb, Te, Hg or Tl can be too wide as well as too narrow.", "With spin–orbit coupling a gap in r²SCAN+rVV10 is usually too narrow, so it needn't be nearer the real one than the gap without."], "caution": "Some of these results are doubtful; see the notes after them.", "values": {"mean_surface_energy_J_per_m2": 0.36, "ionisation_energy_eV": null, "electron_affinity_eV": null, "mean_tensile_surface_stress_averaged_over_directions_N_per_m": 0.3, "outer_atoms_move_out_from_slab_middle_A": [{"Te": {"least": -0.25, "greatest": -0.01}}, {"Se": {"least": 0.19, "greatest": 0.39}}]}, "structure": {"cell": {"a": 4.314, "b": 4.361, "c": 10.986, "alpha": 89.07, "beta": 89.46, "gamma": 61.12}, "sites": [["Te", "1a", 0, 0, 0], ["Te", "1a", 0.0043, 0.9924, 0.5149], ["Te", "1a", 0.7362, 0.7229, 0.336], ["Se", "1a", 0.5047, 0.2229, 0.1666], ["Se", "1a", 0.504, 0.23, 0.6816], ["Se", "1a", 0.7339, 0.7725, 0.8357]], "relaxed_in": "r²SCAN+rVV10", "starting_structure": "a calculated one from the Materials Project", "slab": {"atoms": 72, "thickness_A": 21.7, "surface_cell": {"a": 8.63, "b": 11.75, "gamma": 80.2}}}, "ground_state": {"method": "r²SCAN+rVV10", "program": "dft", "energy_above_hull_meV_per_atom": 2, "magnetic_order": "none"}, "notes_on_the_results": {"notes": ["Once relaxed, the slab seems to have an electric field inside, which tilts its levels from one face to the other. So its levels are unreliable, and aren't given as values.", "Relaxing forms new Te–Te bonds of 2.78 Å in place of severed ones, and doubles the face's cell.", "It moves Te atoms by up to 1.7 Å, so the values are of a face that has rearranged, and may no longer end as it was cut.", "The values leave out spin–orbit coupling, which takes the crystal's gap from 0.65 to 0.51 eV, and can move both band edges.", "Another cut of this face gives 0.27 J/m², as the mean of its two sides.", "Another cut of this face gives 0.28 J/m², as the mean of its two sides."]}, "run_times": {"this_property": ["The learned potential PET-OMat, first guess at the structure, which DFT may not use (6 atoms): 7 s on 4 vCPUs (Intel Xeon).", "The learned potential PET-OMat, screening and relaxations of candidate slabs, 6 runs (at most 128 atoms): from 46 s (1 face) to 2.6 min (14 faces) on 16 vCPUs (AMD EPYC), summing to 8.4 min.", "r²SCAN+rVV10 single point, 45 runs: from 6 s (6 atoms, 210 k-points) to 6.8 min (84 atoms, 35 k-points, cell with vacuum) on 16 vCPUs, summing to 81 min.", "r²SCAN+rVV10 single point, 3 runs (6 atoms, 189 k-points): 16 to 17 s each on 4 vCPUs (AMD EPYC), summing to 50 s.", "r²SCAN+rVV10 relaxation in a fixed cell, 12 runs (6 k-points, cell with vacuum): from 80 s (48 atoms, 7 steps) to 4.0 min (84 atoms, 7 steps) on 16 vCPUs, summing to 31 min.", "r²SCAN+rVV10 single point with band energies, 6 runs (12 k-points, bands at 17 k-points, cell with vacuum): from 4.0 min (72 atoms) to 6.4 min (84 atoms) on 16 vCPUs (AMD EPYC), summing to 32 min.", "r²SCAN+rVV10 single point with band energies, 2 runs (6 atoms, bands at 1 k-point): 10 s (96 k-points) and 11 s (112 k-points) on 4 vCPUs (AMD EPYC).", "HSE06 single point with band energies (6 atoms, 96 k-points, bands at 6 k-points): 44 s on 16 vCPUs (AMD EPYC).", "HSE06 single point, 6 runs (4 k-points, cell with vacuum): from 49 min (48 atoms) to 4.1 h (60 atoms) on 32 vCPUs, summing to 13 h.", "Together these used 450 vCPU-hours.", "These runs were for 10 cuts of its faces together."]}}